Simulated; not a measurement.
{"formula": "CoNi2AuN", "space_group": "P4/mmm", "property": "orbital make-up of the electronic states", "method": {"name": "r²SCAN, with Löwdin's projections of the states", "program": "our DFT code", "known_error": "In our tests on 61 crystals, our DFT code and VASP agreed within 0.05 eV on a centre and 1 point on a share nine times in ten, but another choice of orbitals often changes a share by 10 to 60% of itself, and typically moves a centre by 0.1 eV, or by 0.3 for an early metal's d and 0.7 for a metal's p."}, "notes": ["Our DFT code projects the states on free atoms' orbitals, made orthogonal by Löwdin's method, and our own script averages over energy, so counts and shares are approximate.", "A shell's centre is the mean energy of the middle 80% of its filled states, over all its element's atoms, and its marks are the means around their 10% and 90% points. Its count includes its share of the bonds, so a formally empty shell has one too.", "What a shell has below the lowest energy that is counted, as in the 2s bands of N, O and F, is left out, so its count can be short.", "Energies are from the Fermi level, and states are counted down to −12 eV. A shell may have gaps between its marks, so its centre is a mean and needn't be a level. Weight in a distant band can pull a mark far out, and the centre too.", "Densities of states are of both spins, and are converged to about 5%, except beside narrow peaks and in dips. Those at the Fermi level are averaged over about 0.1 eV, so beside a steep edge they take in its tail.", "The rest of the states lies in shells that aren't named, such as most elements' outer s, or in no orbital, as between the atoms. Most metals' empty p shells aren't projected on, so their neighbours' counts and shares take in part of that weight.", "These states are calculated without spin–orbit coupling, which would split Au 5d.", "The remaining notes are on the crystal's structure and ground state.", "r²SCAN can give a metal moments that are too large, or that the real one lacks, and can choose the wrong order."], "structure": {"cell": {"a": 3.853, "c": 3.751}, "sites": [["Co", "1a", 0, 0, 0], ["Ni", "2e", 0, 0.5, 0.5], ["Au", "1c", 0.5, 0.5, 0], ["N", "1b", 0, 0, 0.5]], "relaxed_in": "r²SCAN", "starting_structure": "a calculated one from the Alexandria database"}, "values": {"filled_shells": {"Co 3d": {"electrons_per_atom": 7.6, "centre_eV": -2.84, "lower_mark_eV": -5.9, "upper_mark_eV": -0.8}, "Ni 3d": {"electrons_per_atom": 8.8, "centre_eV": -1.74, "lower_mark_eV": -4.5, "upper_mark_eV": -0.6}, "Au 5d": {"electrons_per_atom": 9.7, "centre_eV": -4.74, "lower_mark_eV": -5.9, "upper_mark_eV": -2.2}, "N 2p": {"electrons_per_atom": 4.3, "centre_eV": -6.43, "lower_mark_eV": -8.1, "upper_mark_eV": -2.5}}, "states_at_the_fermi_level_per_eV_per_atom": 0.5, "mean_states_per_eV_per_atom_in_ranges_from_the_fermi_level": {"−1.5 to 0 eV": 1.49, "−0.3 to 0 eV": 0.67, "0 to 0.3 eV": 0.59, "0 to 1.5 eV": 0.46}, "shares_at_the_fermi_level_percent": {"Ni 3d": 57, "Co 3d": 23, "N 2p": 8, "Au 5d": 2, "the rest": 10}, "states_at_the_fermi_level_per_eV_per_atom_of_its_element": {"Co 3d": 0.57, "Ni 3d": 0.72, "Au 5d": 0.059, "N 2p": 0.2}}, "ground_state": {"method": "r²SCAN", "program": "our DFT code", "energy_above_hull_meV_per_atom": 10, "magnetic_order": "ferromagnetic"}, "notes_on_the_results": {"notes": ["Within 1.5 eV of the Fermi level the density of states, per eV and atom and averaged over about 0.1 eV, is highest (2.09) at −0.90 eV. It stays above half of that from −2.58 to −0.33 eV, which reaches beyond those 1.5 eV. Within 1.5 eV of the Fermi level it is lowest (0.20) at +1.40 eV."]}, "run_times": {"this_property": ["Our DFT code, r²SCAN single point with density of states (5 atoms, 810 k-points, 5,202-point k-mesh for the density of states, spin-polarised): 30 s on 16 vCPUs (AMD EPYC)."]}}